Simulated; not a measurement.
{"formula": "Zr2TaRh", "space_group": "P4/mmm", "property": "orbital make-up of the electronic states", "method": {"name": "r²SCAN, with Löwdin's projections of the states", "program": "our DFT code", "known_error": "In our tests on 61 crystals, our DFT code and VASP agreed within 0.05 eV on a centre and 1 point on a share nine times in ten, but another choice of orbitals often changes a share by 10 to 60% of itself, and typically moves a centre by 0.1 eV, or by 0.3 for an early metal's d and 0.7 for a metal's p."}, "notes": ["Our DFT code projects the states on free atoms' orbitals, made orthogonal by Löwdin's method, and our own script averages over energy, so counts and shares are approximate.", "A shell's centre is the mean energy of the middle 80% of its filled states, over all its element's atoms, and its marks are the means around their 10% and 90% points. Its count includes its share of the bonds, so a formally empty shell has one too.", "Energies are from the Fermi level, and states are counted down to −12 eV, or −17 for Zr 4d and Ta 5d. A shell may have gaps between its marks, so its centre is a mean and needn't be a level. Weight in a distant band can pull a mark far out, and the centre too.", "Densities of states are of both spins, and are converged to about 5%, except beside narrow peaks and in dips. Those at the Fermi level are averaged over about 0.1 eV, so beside a steep edge they take in its tail.", "The rest of the states lies in shells that aren't named, such as most elements' outer s, or in no orbital, as between the atoms. Most metals' empty p shells aren't projected on, so their neighbours' counts and shares take in part of that weight.", "These states are calculated without spin–orbit coupling, which would split Ta 5d."], "values": {"filled_shells": {"Zr 4d": {"electrons_per_atom": 3.0, "centre_eV": -2.04, "lower_mark_eV": -4.0, "upper_mark_eV": -0.3}, "Ta 5d": {"electrons_per_atom": 3.9, "centre_eV": -1.5, "lower_mark_eV": -3.3, "upper_mark_eV": -0.4}, "Rh 4d": {"electrons_per_atom": 8.3, "centre_eV": -2.92, "lower_mark_eV": -4.0, "upper_mark_eV": -1.3}}, "states_at_the_fermi_level_per_eV_per_atom": 0.76, "mean_states_per_eV_per_atom_in_ranges_from_the_fermi_level": {"−1.5 to 0 eV": 1.09, "−0.3 to 0 eV": 1.01, "0 to 0.3 eV": 0.59, "0 to 1.5 eV": 0.86}, "shares_at_the_fermi_level_percent": {"Zr 4d": 44, "Ta 5d": 29, "Rh 4d": 13, "the rest": 14}, "states_at_the_fermi_level_per_eV_per_atom_of_its_element": {"Zr 4d": 0.66, "Ta 5d": 0.88, "Rh 4d": 0.4}}, "structure": {"cell": {"a": 3.294, "c": 6.98}, "sites": [["Zr", "2g", 0, 0, 0.2652], ["Ta", "1c", 0.5, 0.5, 0], ["Rh", "1d", 0.5, 0.5, 0.5]], "relaxed_in": "r²SCAN", "starting_structure": "a calculated one from the Alexandria database"}, "ground_state": {"method": "r²SCAN", "program": "our DFT code", "energy_above_hull_meV_per_atom": 58, "magnetic_order": "none"}, "notes_on_the_results": {"notes": ["Within 1.5 eV of the Fermi level the density of states, per eV and atom and averaged over about 0.1 eV, is highest (1.33) at −1.20 eV. It stays above half of that from −1.73 to +0.03 eV, which reaches beyond those 1.5 eV. Within 1.5 eV of the Fermi level it is lowest (0.58) at +0.15 eV."]}, "run_times": {"this_property": ["Our DFT code, r²SCAN single point with density of states (4 atoms, 605 k-points, 4,000-point k-mesh for the density of states): 21 s on 4 vCPUs (AMD EPYC)."]}}